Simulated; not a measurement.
{"material": "amorphous SiO₂/largely crystalline HfO₂ with an oxide layer of 50% Al and 50% Ca, at 3.6×10¹⁴ cations/cm²", "family": "thinner and thicker dipole layers between amorphous silica and largely crystalline hafnia", "design": {"dopant": "Al", "codopant": "Ca", "share": 50, "cations": 4}, "added_cations_1e14_per_cm2": {"Al": 1.81, "Ca": 1.81}, "method": "Learned potentials made this structure. NEP89 quenched the two films, and PET-MAD relaxed them, and then, with every mass set to 25 u, melted the middle of the stack at 5000 K, held it at 3200 K for 4.5 ps, cooled it to 1400 K in 9 ps and then to 100 K, and relaxed it. r²SCAN at 500 eV (PAW, Γ point, dipole correction) then relaxed it for up to 12 steps, towards 0.12 eV/Å. Atoms tagged 0 stayed where the potentials put them, and those tagged 2 moved as one body. The undoped stacks' and crystalline oxides' values were calculated beforehand in the DFT code, with the same PAW files. A threshold shift is the vacuum step of a blank, which is the same stack with a layer of HfO₂, less this stack's. The blank's layer has as many cations as this one. What HSE06 adds to the blank is taken from a blank with eight. No cell was tested for whether bonds still join the silica to the hafnia.", "check_against_measurements": "At this dose the method failed its check. With La, Al and Y, mean shifts from the blank were 0.165 V off, where predicting no shift gives 0.166, though the three came out in the measured order. From the stack with no layer, which wasn't the check's zero, they were 0.05 V off. The measured values were interpolated or scaled from other doses, and the other elements and quantities are unchecked at this one. Measured with Al alone, in other stacks: +40 mV for each 10¹⁴/cm² (Suarez-Segovia et al., IEEE Electron Device Letters), and +0.12 V for 0.56 nm of its oxide (Zheng et al., IEEE Transactions on Electron Devices, 2022). No measured shift was compared for Ca.", "limits": "There is no silicon channel, gate metal or fixed charge, and the layer was put at the interface by hand. The potentials have no explicit long-range electrostatics. PET-MAD's energies favour large dipoles more than r²SCAN's do, so it probably exaggerates differences between layers. The slab's free faces can set its gap. The melt's height is fixed by an assumed volume for each oxide, which the added thickness mostly repeats.", "note": "This is one small glass. Its step scatters from glass to glass by 0.6 to 1.2 V, depending on the layer, so only the mean of many is a prediction. A state's shares are as the DFT code divides it among the atoms, and another division would give other shares.", "zero_of_the_shifts": "The blank only adds HfO₂ to HfO₂, which should shift nothing, yet its vacuum step lies 0.21 ± 0.05 V from that of the stack with no layer, for an unknown cause. So the zero of these shifts is unsure by about that much, and those from the blank were mostly more negative than the measured ones.", "threshold_shift_of_all_cells_V": {"mean": -0.305, "standard_error": 0.076, "cells": 128, "mean_from_the_stack_with_no_layer": -0.091}, "r2SCAN": {"vacuum_step_hafnia_less_silica_eV": -1.712, "slab_gap_eV": 2.713, "highest_filled_state_shares": {"O": 0.92, "Si": 0.0, "Hf": 0.0, "Ca": 0.05, "Al": 0.03}, "lowest_empty_state_shares": {"O": 0.49, "Si": 0.0, "Hf": 0.51, "Ca": 0.0, "Al": 0.0}, "threshold_shift_V": -0.279, "largest_force_left_eV_per_angstrom": 0.077, "dopants": {"Al": {"effective_coordination_number": 4.07, "oxygen_bond_angstrom": 1.791, "share_of_its_oxygens_on_Si": 0.22, "share_of_its_oxygens_on_Hf": 0.78}, "Ca": {"effective_coordination_number": 3.17, "oxygen_bond_angstrom": 2.233, "share_of_its_oxygens_on_Si": 0.38, "share_of_its_oxygens_on_Hf": 0.5}}, "Si_O_Si_bridges": 43, "oxygens_on_one_Si": 10, "O_O_bonds": 0}, "structure_from_the_learned_potentials": {"cell_angstrom": [10.5, 10.5, 28.0], "elements": "O O O Si O O O Si Si Si O O O O Si O O O O O O O O O O Si Si O O O Si Si O Si O O Si O O O Si Si Si O Si O O Si O O O O O O O O Si O Si O O Si Si O Si O Si Si O Si O O O Hf O O Hf O O Hf O O O Hf O O Hf Hf Hf O O Hf Hf O O O Hf Hf O O O O O O O Hf O Hf Hf Hf O O O O O O O Hf O O Hf O O Hf O Hf O O O Hf Hf O Hf O O O O O O O O Hf Hf O O O Ca Al O O O Ca Al", "tags": "100111011010110110000010100110101110001000001010011100100010110000110111221221111112122221112211212222122111121212221111221121111111212112222121111111111", "positions_angstrom": [[6.924, 0.3, 11.971], [8.244, 7.063, 5.306], [1.873, 1.411, 7.125], [3.31, 0.96, 17.248], [0.059, 9.214, 13.886], [2.145, 6.181, 10.304], [1.326, 9.439, 7.394], [7.576, 7.371, 10.438], [9.688, 2.617, 9.701], [7.905, 9.722, 8.601], [7.551, 2.806, 12.27], [9.821, 8.393, 6.584], [8.953, 7.491, 11.182], [10.068, 2.098, 15.91], [4.308, 3.884, 6.514], [9.484, 0.891, 12.404], [3.281, 3.914, 10.616], [9.495, 9.501, 8.931], [7.973, 9.884, 5.39], [5.726, 4.216, 5.791], [7.394, 2.097, 5.658], [3.8, 10.243, 7.619], [8.474, 1.607, 10.152], [7.485, 3.846, 7.707], [7.47, 6.086, 9.39], [7.238, 3.66, 6.094], [0.405, 1.994, 6.874], [9.704, 4.318, 13.464], [5.994, 4.662, 12.666], [1.698, 5.361, 7.861], [5.51, 6.221, 12.563], [2.68, 9.256, 8.242], [1.0, 2.168, 13.484], [2.695, 9.722, 11.407], [5.729, 3.307, 10.303], [7.784, 0.582, 7.72], [1.443, 4.853, 6.33], [3.001, 4.612, 5.82], [5.086, 2.094, 12.558], [8.394, 4.509, 5.316], [8.338, 4.94, 8.565], [3.43, 1.327, 7.515], [1.965, 6.646, 8.8], [0.536, 7.417, 8.857], [5.319, 0.471, 12.52], [4.382, 4.26, 8.118], [9.235, 4.15, 9.644], [0.031, 8.687, 7.987], [7.431, 8.528, 7.563], [2.445, 9.549, 9.819], [0.368, 2.485, 10.81], [4.203, 10.332, 11.55], [0.649, 3.451, 6.238], [0.347, 5.81, 5.527], [7.198, 8.99, 9.911], [4.195, 2.248, 6.427], [9.213, 5.822, 5.842], [9.158, 5.789, 7.469], [6.015, 3.263, 11.909], [9.852, 1.128, 5.994], [4.065, 6.152, 11.9], [0.529, 1.513, 12.073], [8.248, 0.815, 6.166], [3.086, 7.684, 8.181], [8.273, 8.459, 6.147], [10.147, 2.132, 8.27], [2.813, 5.257, 11.429], [4.298, 3.366, 9.49], [3.798, 1.894, 8.987], [8.083, 1.408, 11.702], [1.556, 0.32, 11.847], [6.422, 7.162, 11.626], [9.248, 1.124, 20.418], [5.325, 9.961, 21.119], [8.558, 7.698, 16.925], [4.051, 2.818, 22.317], [5.524, 6.282, 20.806], [7.441, 10.344, 17.369], [9.418, 7.986, 19.976], [3.79, 4.28, 18.27], [1.199, 4.36, 15.499], [9.728, 4.977, 17.325], [0.059, 2.195, 18.553], [2.944, 7.844, 22.063], [7.878, 9.136, 14.733], [1.156, 4.494, 20.624], [5.418, 2.748, 20.776], [7.878, 1.082, 21.955], [0.486, 6.491, 20.606], [2.448, 8.451, 12.36], [7.872, 2.797, 17.788], [6.027, 2.832, 16.747], [2.704, 4.497, 21.926], [3.505, 9.799, 22.512], [9.036, 4.09, 20.092], [7.261, 6.833, 19.58], [0.086, 2.692, 20.883], [4.313, 8.428, 18.283], [6.123, 8.23, 21.608], [6.973, 6.069, 22.304], [3.91, 4.402, 20.281], [6.438, 4.467, 20.4], [2.867, 6.811, 15.71], [8.838, 9.603, 21.917], [1.25, 8.439, 21.154], [0.886, 6.075, 16.876], [1.949, 4.909, 12.72], [1.796, 8.048, 14.216], [1.127, 2.95, 17.03], [8.099, 7.703, 21.478], [5.343, 8.306, 16.539], [9.247, 2.751, 22.436], [3.138, 10.004, 17.938], [1.573, 2.827, 22.489], [1.674, 6.253, 22.368], [1.228, 0.836, 20.948], [4.458, 6.305, 18.153], [7.943, 8.638, 18.427], [7.051, 1.669, 15.425], [10.0, 10.146, 16.187], [10.335, 9.932, 20.355], [3.978, 7.872, 20.405], [5.887, 9.165, 19.142], [8.086, 4.752, 18.3], [6.262, 0.138, 22.694], [4.809, 6.3, 15.946], [9.588, 9.933, 18.568], [2.326, 9.678, 14.996], [5.442, 6.654, 14.121], [9.093, 1.129, 17.462], [6.385, 10.166, 15.585], [6.844, 4.852, 16.671], [8.01, 4.395, 21.802], [1.902, 4.608, 17.923], [6.541, 1.02, 20.39], [1.015, 6.89, 18.688], [0.215, 7.318, 15.425], [6.772, 2.834, 22.285], [9.403, 6.128, 21.814], [3.928, 1.022, 20.441], [4.129, 6.11, 22.326], [0.755, 0.428, 14.877], [2.803, 1.218, 22.087], [5.353, 2.982, 18.618], [2.912, 2.314, 18.107], [5.281, 10.273, 13.938], [8.429, 3.632, 14.856], [0.835, 4.071, 13.773], [4.449, 4.223, 16.311], [2.1, 1.329, 16.157], [4.796, 1.069, 16.601], [8.687, 9.048, 12.581], [9.386, 8.575, 15.559]]}, "structure_after_r2SCAN": {"cell_angstrom": [10.5, 10.5, 28.0], "elements": "O O O Si O O O Si Si Si O O O O Si O O O O O O O O O O Si Si O O O Si Si O Si O O Si O O O Si Si Si O Si O O Si O O O O O O O O Si O Si O O Si Si O Si O Si Si O Si O O O Hf O O Hf O O Hf O O O Hf O O Hf Hf Hf O O Hf Hf O O O Hf Hf O O O O O O O Hf O Hf Hf Hf O O O O O O O Hf O O Hf O O Hf O Hf O O O Hf Hf O Hf O O O O O O O O Hf Hf O O O Ca Al O O O Ca Al", "tags": "100111011010110110000010100110101110001000001010011100100010110000110111221221111112122221112211212222122111121212221111221121111111212112222121111111111", "positions_angstrom": [[6.992, 0.325, 11.99], [8.244, 7.063, 5.306], [1.873, 1.411, 7.125], [3.446, 1.117, 17.248], [0.138, 9.335, 13.893], [2.16, 6.184, 10.299], [1.326, 9.439, 7.394], [7.629, 7.39, 10.422], [9.707, 2.629, 9.696], [7.905, 9.722, 8.601], [7.613, 2.85, 12.229], [9.821, 8.393, 6.584], [9.034, 7.536, 11.105], [10.21, 2.252, 15.898], [4.308, 3.884, 6.514], [9.56, 0.953, 12.407], [3.339, 3.935, 10.628], [9.495, 9.501, 8.931], [7.973, 9.884, 5.39], [5.726, 4.216, 5.791], [7.394, 2.097, 5.658], [3.8, 10.243, 7.619], [8.52, 1.595, 10.155], [7.485, 3.846, 7.707], [7.481, 6.091, 9.395], [7.238, 3.66, 6.094], [0.405, 1.994, 6.874], [9.803, 4.507, 13.466], [6.017, 4.685, 12.632], [1.698, 5.361, 7.861], [5.573, 6.253, 12.536], [2.68, 9.256, 8.242], [1.051, 2.287, 13.464], [2.751, 9.778, 11.394], [5.776, 3.314, 10.262], [7.784, 0.582, 7.72], [1.443, 4.853, 6.33], [3.001, 4.612, 5.82], [5.143, 2.123, 12.515], [8.394, 4.509, 5.316], [8.338, 4.94, 8.565], [3.43, 1.327, 7.515], [1.965, 6.646, 8.8], [0.536, 7.417, 8.857], [5.384, 0.504, 12.521], [4.382, 4.26, 8.118], [9.232, 4.153, 9.644], [0.031, 8.687, 7.987], [7.431, 8.528, 7.563], [2.459, 9.596, 9.817], [0.409, 2.527, 10.786], [4.28, 10.332, 11.555], [0.649, 3.451, 6.238], [0.347, 5.81, 5.527], [7.201, 9.001, 9.908], [4.195, 2.248, 6.427], [9.213, 5.822, 5.842], [9.158, 5.789, 7.469], [6.072, 3.289, 11.87], [9.852, 1.128, 5.994], [4.156, 6.221, 11.804], [0.597, 1.59, 12.067], [8.248, 0.815, 6.166], [3.086, 7.684, 8.181], [8.273, 8.459, 6.147], [10.147, 2.132, 8.27], [2.89, 5.301, 11.414], [4.323, 3.362, 9.485], [3.798, 1.894, 8.987], [8.146, 1.435, 11.712], [1.654, 0.413, 11.869], [6.537, 7.192, 11.66], [9.414, 1.341, 20.426], [5.491, 10.177, 21.127], [8.688, 7.867, 16.946], [4.217, 3.035, 22.324], [5.69, 6.498, 20.814], [7.588, 10.504, 17.358], [9.59, 8.205, 19.992], [3.928, 4.47, 18.282], [1.311, 4.497, 15.484], [9.862, 5.131, 17.329], [0.209, 2.367, 18.537], [3.11, 8.06, 22.071], [7.982, 9.267, 14.737], [1.322, 4.711, 20.631], [5.584, 2.964, 20.784], [8.044, 1.298, 21.962], [0.653, 6.707, 20.614], [2.482, 8.503, 12.333], [8.012, 2.963, 17.785], [6.165, 2.994, 16.759], [2.87, 4.714, 21.934], [3.671, 10.015, 22.519], [9.202, 4.298, 20.1], [7.423, 7.042, 19.596], [0.252, 2.909, 20.891], [4.479, 8.616, 18.289], [6.29, 8.446, 21.616], [7.139, 6.285, 22.312], [4.077, 4.618, 20.289], [6.605, 4.683, 20.407], [2.96, 6.947, 15.708], [9.004, 9.819, 21.925], [1.416, 8.655, 21.161], [1.022, 6.224, 16.874], [2.075, 4.986, 12.738], [1.873, 8.155, 14.204], [1.281, 3.099, 17.015], [8.265, 7.919, 21.486], [5.469, 8.48, 16.526], [9.413, 2.968, 22.444], [3.272, 10.17, 17.958], [1.739, 3.044, 22.496], [1.841, 6.469, 22.375], [1.394, 1.052, 20.956], [4.576, 6.497, 18.139], [8.108, 8.825, 18.442], [7.186, 1.823, 15.429], [10.126, 10.289, 16.187], [10.502, 10.148, 20.363], [4.144, 8.088, 20.413], [6.045, 9.364, 19.142], [8.223, 4.916, 18.3], [6.428, 0.355, 22.702], [4.906, 6.465, 15.942], [9.733, 10.139, 18.583], [2.43, 9.784, 14.953], [5.489, 6.703, 14.087], [9.238, 1.299, 17.447], [6.513, 10.321, 15.591], [6.996, 5.016, 16.673], [8.176, 4.611, 21.81], [2.044, 4.766, 17.904], [6.707, 1.236, 20.398], [1.153, 7.054, 18.684], [0.303, 7.452, 15.436], [6.938, 3.05, 22.292], [9.569, 6.344, 21.822], [4.094, 1.238, 20.448], [4.295, 6.326, 22.333], [0.872, 0.554, 14.868], [2.97, 1.434, 22.095], [5.507, 3.186, 18.631], [3.07, 2.49, 18.082], [5.355, 10.381, 13.975], [8.59, 3.817, 14.914], [0.921, 4.193, 13.765], [4.594, 4.399, 16.326], [2.227, 1.44, 16.156], [4.938, 1.226, 16.621], [8.773, 9.046, 12.573], [9.502, 8.728, 15.556]]}, "run_times": ["melt and quench of 2 cells with the learned potential PET-MAD, 64 runs (153 atoms): 3,004 to 7,152 s each on 4 vCPUs (AMD EPYC).", "r²SCAN relaxation, 128 runs (153 atoms): 80 to 699 s each on 16 vCPUs (AMD EPYC, Intel Xeon).", "HSE06 single point, 4 runs (153 atoms): 375 to 753 s each on 16 vCPUs (AMD EPYC, Intel Xeon)."]}